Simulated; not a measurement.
{"formula": "La6GeAs3S2", "space_group": "C2/m", "property": "electric field gradients and quadrupole couplings", "method": {"name": "r²SCAN+rVV10", "program": "dft", "known_error": "In our tests on 74 crystals, 83 quadrupole couplings of various elements lay typically 10% from the measured ones, and within 25% four times in five, though small ones can be far off."}, "notes": ["The gradients are for atoms at rest. Vzz is the tensor's principal value of largest size. A coupling is the size of eQVzz/h, for the isotope's tabulated quadrupole moment Q (Stone, IAEA, INDC(NDS)-0833, 2021). A site's number counts its element's sites in the structure's order.", "At La1, La2, La3 and S, a coarser mesh of k-points may change the gradient by up to a quarter, or by 0.04 × 10²¹ V/m² where it is small."], "caution": "Some of these results are doubtful; see the notes after them.", "structure": {"cell": {"a": 18.771, "b": 4.316, "c": 8.618, "beta": 103.23}, "sites": [["La", "4i", 0.1659, 0, 0.082], ["La", "4i", 0.166, 0, 0.5832], ["La", "4i", 0.4991, 0, 0.7504], ["Ge", "2a", 0, 0, 0], ["As", "2c", 0, 0, 0.5], ["As", "4i", 0.3319, 0, 0.1699], ["S", "4i", 0.331, 0, 0.6626]], "relaxed_in": "r²SCAN+rVV10", "starting_structure": "a calculated one from the Alexandria database"}, "values": {"sites": {"La1": {"Vzz_1e21_V_per_m2": -8.44, "asymmetry": 0.02, "isotope": "139La", "quadrupole_coupling_size_MHz": 42.0, "highest_NQR_line_MHz": 9.01}, "La2": {"Vzz_1e21_V_per_m2": 1.03, "asymmetry": 0.39, "isotope": "139La", "quadrupole_coupling_size_MHz": 5.13, "highest_NQR_line_MHz": 1.08}, "La3": {"Vzz_1e21_V_per_m2": 8.03, "asymmetry": 0.02, "isotope": "139La", "quadrupole_coupling_size_MHz": 40.0, "highest_NQR_line_MHz": 8.57}, "Ge": {"Vzz_1e21_V_per_m2": null}, "As1": {"Vzz_1e21_V_per_m2": -1.53, "asymmetry": 0.15, "Vzz_axis": "at 34° to its shortest bond (to La)", "isotope": "75As", "quadrupole_coupling_size_MHz": 11.5, "highest_NQR_line_MHz": 5.78}, "As2": {"Vzz_1e21_V_per_m2": -0.82, "asymmetry": 0.82, "Vzz_axis": "along b", "isotope": "75As", "quadrupole_coupling_size_MHz": 6.17, "highest_NQR_line_MHz": 3.42}, "S": {"Vzz_1e21_V_per_m2": 0.61, "asymmetry": 0.66, "isotope": "33S", "quadrupole_coupling_size_MHz": 1.02, "highest_NQR_line_MHz": 0.546}}}, "ground_state": {"method": "r²SCAN+rVV10", "program": "dft", "energy_above_hull_meV_per_atom": 15, "magnetic_order": "none"}, "notes_on_the_results": {"notes": ["In 10²¹ V/m², Vzz comes out as −0.56 (asymmetry 0.46) at Ge. That isn't given as a value, since it changes much with the k-points.", "At As1, a coarser mesh of k-points changes the gradient by 5%.", "At As2, a coarser mesh of k-points changes the gradient by 12%.", "By Löwdin's projections, As1's p orbital along the axis of Vzz holds 1.32 electrons, and the two across it 1.31 each on average; As2's p orbital along the axis of Vzz holds 1.32 electrons, and the two across it 1.32 each on average. These counts move charge from anions to cations, so they compare only between sites with like neighbours, and to about 0.03 electron. In our tests an imbalance of under 0.2 electron followed the gradient poorly.", "Where the asymmetry is near 1, Vzz's sign and axis say little."]}, "run_times": {"this_property": ["r²SCAN+rVV10 single point with electric field gradients, 2 runs (12 atoms): 20 s (288 k-points) and 35 s (648 k-points) on 16 vCPUs (AMD EPYC).", "r²SCAN+rVV10 single point (12 atoms, 288 k-points): 26 s on 16 vCPUs (AMD EPYC).", "Together these used 22 vCPU-minutes."]}}